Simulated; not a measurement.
{"formula": "HfV2", "space_group": "Fd-3m", "property": "sound speeds, the Debye temperature, and rough estimates of the thermal conductivity", "method": {"name": "Christoffel's equation for sound, starting from the crystal as relaxed in revTPSS", "program": "VASP 6.6.1", "in_general": "The elastic constants, from strained cells in the ground state's own method, give the speeds and the Debye temperature. Cahill's model gives the conductivity of a glass, and Slack's formula a rough one for the crystal, with no scattering calculated and the anharmonicity guessed from Poisson's ratio. In our test on 51 measured crystals, with r²SCAN's elastic constants, Slack's was typically off by a factor of 2.6, either way. The ground state's own program gives the stresses. Our own scripts fit the elastic constants to them, and apply the published formulas."}, "caution": "Some of these results are doubtful; see the notes after them.", "values": {"longitudinal_sound_speed_of_a_polycrystal_in_km/s": null, "shear_sound_speed_of_a_polycrystal_in_km/s": null, "Debye_mean_of_the_sound_speeds_in_km/s": null, "highest_sound_speed_in_any_direction_in_km/s": null, "lowest_sound_speed_in_any_direction_in_km/s": null, "acoustic_impedance_of_a_polycrystal_in_MRayl": null, "Debye_temperature_from_the_elastic_constants_in_K": null, "least_lattice_thermal_conductivity_at_300_K_by_Cahill's_model_in_W/(m_K)": null, "lattice_thermal_conductivity_at_300_K_by_Slack's_formula_in_W/(m_K)": null}, "structure": {"origin_choice": 2, "cell": {"a": 7.243}, "sites": [["Hf", "8a", 0.125, 0.125, 0.125], ["V", "16d", 0.5, 0.5, 0.5]], "relaxed_in": "revTPSS", "starting_structure": "a measured one from the Crystallography Open Database"}, "notes_on_the_results": {"notes": ["Sound, from the elastic constants by VASP's revTPSS: there are no speeds to give.", "Elastic constants in GPa (atoms relaxed under strains of about 2%): C₁₁ = 158, C₁₂ = 154, C₄₄ = 0.6.", "Hill's mean would give a bulk modulus of 155 GPa and a shear modulus of 1.0 GPa. Those may be far off, and don't count as results, since the strain ε₆ costs too little to tell whether the crystal is mechanically stable."]}, "run_times": {"this_calculation": ["The learned potential PET-OMat, finite-difference Hessian to precondition DFT's relaxation, 2 runs (6 atoms): 7 to 8 s each on 4 vCPUs (Intel Xeon).", "VASP, revTPSS relaxation in a fixed cell for the elastic constants, 2 runs (6 atoms, 13×13×13 k-mesh, 2 steps): 14 to 18 min each on 16 vCPUs (AMD EPYC).", "Together these used 8.4 vCPU-hours."]}}